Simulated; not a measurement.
{"formula": "BeS", "space_group": "P-3m1", "property": "band gap", "method": {"name": "HSE06, without phonons or spin–orbit coupling, but for the values that name the coupling", "program": "dft", "known_error": "In our tests on crystals other than halides to which it gave 4 to 6 eV, HSE06 missed 14 measured band gaps by 0.4 eV on average, nearly always too narrow, and 28 edges of absorption by as much, either way."}, "notes": ["HSE06's band edges were sought on its k-mesh, at points where the ground state's bands lie at or near their edges, and where its own levels pointed to a narrower gap. So a place that symmetry doesn't fix is usually taken from those bands, and is only rough.", "Coordinates of k are in the reciprocal axes of the conventional cell."], "structure": {"cell": {"a": 3.466, "c": 6.074}, "sites": [["Be", "2d", "1/3", "2/3", 0.1332], ["S", "2d", "1/3", "2/3", 0.7707]], "relaxed_in": "r²SCAN+rVV10", "starting_structure": "a calculated one from the Alexandria database"}, "values": {"band_gap_eV": 4.53, "gap_type": "indirect", "valence_top_at": "near k = (0.07, 0.07, 0)", "conduction_bottom_at": "L", "least_direct_gap_eV": 5.74, "least_direct_gap_at": "near k = (0.31, 0, 0.1)", "band_gap_with_spin_orbit_eV": 4.53}, "measured": ["Measured on BeS (F-43m): band gap 5.5 eV."], "ground_state": {"method": "r²SCAN+rVV10", "program": "dft", "energy_above_hull_meV_per_atom": 137, "band_gap_eV": 3.99, "magnetic_order": "none"}, "notes_on_the_results": {"notes": ["Spin–orbit coupling doesn't change the gap in r²SCAN on this structure, and so is taken not to change HSE06's.", "The remaining notes are on the crystal's structure and ground state.", "The crystal's relaxation began in space group C2/m with 4 atoms in the primitive cell, and ended within 0.03 Å of the higher symmetry of space group P-3m1.", "The crystal lies 137 meV per atom above another structure of this formula, a measured one (COD 9008836) in space group F-43m."]}, "run_times": {"this_property": ["HSE06 single point with band energies (4 atoms, 81 k-points, bands at 10 k-points): 7 s on 16 vCPUs (AMD EPYC).", "r²SCAN single point, 2 runs (4 atoms): 6 s (147 k-points) and 8 s (576 k-points) on 4 vCPUs (AMD EPYC).", "r²SCAN single point with band energies, 3 runs (4 atoms, 147 k-points): from 5 s (bands at 67 k-points) to 8 s (bands at 244 k-points) on 4 vCPUs (AMD EPYC), summing to 18 s.", "r²SCAN+SOC single point with band energies (4 atoms, 147 k-points, with a search for the band edges over many further k-points): 9 s on 4 vCPUs (AMD EPYC).", "Together these used 4.6 vCPU-minutes.", "Of these, the runs added for a study of the band edges with spin–orbit coupling (methods run: r²SCAN, r²SCAN+SOC) used 2.7 vCPU-minutes.", "A calculation may also rest on runs that weren't added for it."]}}